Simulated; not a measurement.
{"formula": "Fe6RhPt5", "space_group": "Immm", "property": "orbital make-up of the electronic states", "method": {"name": "r²SCAN, with Löwdin's projections of the states", "program": "our DFT code", "known_error": "In our tests on 61 crystals, our DFT code and VASP agreed within 0.05 eV on a centre and 1 point on a share nine times in ten, but another choice of orbitals often changes a share by 10 to 60% of itself, and typically moves a centre by 0.1 eV, or by 0.3 for an early metal's d and 0.7 for a metal's p."}, "notes": ["Our DFT code projects the states on free atoms' orbitals, made orthogonal by Löwdin's method, and our own script averages over energy, so counts and shares are approximate.", "A shell's centre is the mean energy of the middle 80% of its filled states, over all its element's atoms, and its marks are the means around their 10% and 90% points. Its count includes its share of the bonds, so a formally empty shell has one too.", "Energies are from the Fermi level, and states are counted down to −12 eV. A shell may have gaps between its marks, so its centre is a mean and needn't be a level. Weight in a distant band can pull a mark far out, and the centre too.", "Densities of states are of both spins, and are converged to about 5%, except beside narrow peaks and in dips. Those at the Fermi level are averaged over about 0.1 eV, so beside a steep edge they take in its tail.", "The rest of the states lies in shells that aren't named, such as most elements' outer s, or in no orbital, as between the atoms. Most metals' empty p shells aren't projected on, so their neighbours' counts and shares take in part of that weight.", "These states are calculated without spin–orbit coupling, which would split Pt 5d.", "The remaining notes are on the crystal's structure and ground state.", "r²SCAN puts the magnetic metals Cr, Fe and Co too low in energy beside many of their compounds, so one that has been made can seem unstable, most of all where that element is among its competing phases.", "The magnetic orders were compared without spin–orbit coupling, which is strong on Rh, and can change which is lowest.", "r²SCAN can give a metal moments that are too large, or that the real one lacks, and can choose the wrong order."], "caution": "The crystal's structure or ground state is in some doubt; see the notes after the results.", "values": {"filled_shells": {"Fe 3d": {"electrons_per_atom": 6.5, "centre_eV": -3.35, "lower_mark_eV": -5.5, "upper_mark_eV": -0.7}, "Rh 4d": {"electrons_per_atom": 8.4, "centre_eV": -2.63, "lower_mark_eV": -5.3, "upper_mark_eV": -0.9}, "Pt 5d": {"electrons_per_atom": 9.0, "centre_eV": -3.79, "lower_mark_eV": -6.0, "upper_mark_eV": -1.4}}, "states_at_the_fermi_level_per_eV_per_atom": 0.73, "mean_states_per_eV_per_atom_in_ranges_from_the_fermi_level": {"−1.5 to 0 eV": 0.94, "−0.3 to 0 eV": 0.78, "0 to 0.3 eV": 0.63, "0 to 1.5 eV": 0.82}, "shares_at_the_fermi_level_percent": {"Fe 3d": 66, "Pt 5d": 14, "Rh 4d": 5, "the rest": 15}, "states_at_the_fermi_level_per_eV_per_atom_of_its_element": {"Fe 3d": 0.97, "Rh 4d": 0.43, "Pt 5d": 0.25}}, "structure": {"cell": {"a": 3.887, "b": 7.321, "c": 11.652}, "sites": [["Fe", "4g", 0, 0.2453, 0], ["Fe", "8l", 0, 0.2524, 0.3346], ["Rh", "2b", 0, 0.5, 0.5], ["Pt", "2c", 0.5, 0.5, 0], ["Pt", "4i", 0, 0, 0.1679], ["Pt", "4j", 0.5, 0, 0.3345]], "relaxed_in": "r²SCAN", "starting_structure": "a calculated one from the Alexandria database"}, "ground_state": {"method": "r²SCAN", "program": "our DFT code", "energy_above_hull_meV_per_atom": 16, "magnetic_order": "ferromagnetic", "kind_of_order_is_decided_in_this_method": false}, "notes_on_the_results": {"notes": ["Within 1.5 eV of the Fermi level the density of states, per eV and atom and averaged over about 0.1 eV, is highest (1.46) at +1.15 eV. Within 1.5 eV of the Fermi level it is lowest (0.46) at +0.55 eV.", "The remaining notes are on the crystal's structure and ground state.", "The magnetic order is undecided, since the lowest states are too close to rank with confidence."]}, "run_times": {"this_property": ["Our DFT code, r²SCAN single point with density of states (12 atoms, 10×10×10 k-mesh, 19×19×19 k-mesh for the density of states, spin-polarised): 7.3 min on 16 vCPUs (AMD EPYC)."]}}